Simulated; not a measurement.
{"formula": "Sm3MnAlS7", "space_group": "P6_3", "property": "band gap", "method": {"name": "HSE06, without phonons or spin–orbit coupling", "program": "our DFT code", "known_error": "In our tests on eight chalcogenides of divalent manganese, HSE06 missed the measured gap by 0.3 eV on average, and was about 1 eV too narrow in the one oxide."}, "notes": ["HSE06's band edges were sought on its k-mesh, at points where the ground state's bands lie at or near their edges, and where its own levels pointed to a narrower gap. So a place that symmetry doesn't fix is usually taken from those bands, and is only rough.", "Real 4f levels can lie within the gap, and absorb light below it.", "Excitations within a partly filled d shell can absorb light far below this gap.", "Coordinates of k are in the reciprocal axes of the conventional cell.", "The remaining notes are on the crystal's structure and ground state.", "Sm is calculated as trivalent, with its 4f electrons held in the core, so their moment and levels are left out. Its PAW file is pslibrary's, regenerated with an added f projector that was set by agreement with VASP.", "Sm's empty 4f level may really lie below the conduction band, and narrow the gap.", "r²SCAN can choose the wrong magnetic order, or give one to a crystal that really has none."], "values": {"band_gap_eV": 2.84, "gap_type": "indirect", "valence_top_at": "A", "conduction_bottom_at": "near k = (0.3, 0.34, 0.41)", "least_direct_gap_eV": 2.96, "least_direct_gap_at": "near k = (0.32, 0.1, 0.42)"}, "structure": {"cell": {"a": 9.856, "c": 6.156}, "sites": [["Sm", "6c", 0.15, 0.3784, 0], ["Mn", "2a", 0, 0, 0.3104], ["Al", "2b", "1/3", "2/3", 0.4221], ["S", "2b", "1/3", "2/3", 0.784], ["S", "6c", 0.0954, 0.5745, 0.2715], ["S", "6c", 0.0991, 0.2397, 0.5751]], "relaxed_in": "r²SCAN", "starting_structure": "a calculated one from the Materials Project"}, "ground_state": {"method": "r²SCAN", "program": "our DFT code", "energy_above_hull_meV_per_atom": 0, "band_gap_eV": 1.86, "magnetic_order_without_4f_moments": "antiferromagnetic"}, "run_times": {"this_property": ["Our DFT code, HSE06 single point with band energies (24 atoms, 36 k-points, bands at 4 k-points, spin-polarised): 16 min on 16 vCPUs (AMD EPYC)."]}}